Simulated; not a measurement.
{"formula": "BaMnB2O5", "space_group": "P2_1/c", "property": "surface energy and band edges", "of": {"face": "(1 1 -1)", "termination": "half a plane of Ba, with O at 0.35 Å beneath it as cut"}, "method": {"name": "r²SCAN+U (U = 1.7 eV on Mn) on a slab, with HSE06 for the band edges that are marked so", "program": "dft", "known_error": "Magnets with a gap are untested, and on ten faces of other crystals ionisation energies were on average 0.8 eV too low in r²SCAN and 0.4 eV off in HSE06, and up to 1.7 and 1.1 too low. No slab in those tests had a U."}, "notes": ["The slab was started in the crystal's magnetic order, and no other was tried at the face.", "The band edges are the crystal's own, and leave out the face's states in the gap.", "The moments are sizes, for each element's outermost atoms, however deep those lie. Each is within a sphere whose radius is about 0.4 of its atom's shortest bond, so a change in that bond at the face changes the value by that alone.", "The cut leaves half of one plane on each side, and a face that ends in a whole plane can have very different values.", "The cut breaks 11.5 Ba–O (2.72 to 2.96 Å) and 3.8 Mn–O (2.08 to 2.11 Å) bonds per nm², for the two new faces together.", "With a U, the d or f electrons at a face may have several states, and no other was sought.", "The slab is bare and stoichiometric. A learned potential (PET-OMat) chose its cut and starting positions, from which r²SCAN+U relaxed it, with its middle held. A reconstruction may have been missed.", "The remaining notes are on the crystal's structure and ground state.", "In our tests on oxides of divalent Mn or Ni, the gap in r²SCAN with a U was mostly too narrow, by up to 1.8 eV.", "r²SCAN+U can choose the wrong magnetic order, or give one to a crystal that really has none."], "caution": "Some of these results are doubtful; see the notes after them.", "values": {"surface_energy_J_per_m2": 0.6, "ionisation_energy_eV": 3.56, "electron_affinity_eV": 0.32, "ionisation_energy_hse06_eV": 4.22, "electron_affinity_hse06_eV": -0.05, "gap_at_face_eV": 2.52, "filled_surface_states_above_valence_top_eV": 0.25, "empty_surface_states_below_conduction_bottom_eV": 0.48, "tensile_surface_stress_averaged_over_directions_N_per_m": -0.1, "outer_atoms_move_out_from_slab_middle_A": {"Ba": -0.28}, "moment_within_spheres_of_topmost_atoms_μB": {"Mn": 4.03}, "their_moment_within_spheres_in_the_crystal_μB": {"Mn": 4.13}}, "structure": {"cell": {"a": 8.294, "b": 8.668, "c": 6.524, "beta": 92.74}, "sites": [["Ba", "4e", 0.1493, 0.0804, 0.224], ["Mn", "4e", 0.4681, 0.6882, 0.4702], ["B", "4e", 0.1792, 0.7171, 0.146], ["B", "4e", 0.2955, 0.0509, 0.6985], ["O", "4e", 0.0455, 0.7019, 0.594], ["O", "4e", 0.1737, 0.5538, 0.1233], ["O", "4e", 0.3232, 0.7183, 0.7188], ["O", "4e", 0.3305, 0.1693, 0.5724], ["O", "4e", 0.3608, 0.0299, 0.8906]], "relaxed_in": "r²SCAN+U (U = 1.7 eV on Mn)", "starting_structure": "a calculated one from the Materials Cloud three-dimensional crystals database, as copied in the data set Massive Atomic Diversity", "slab": {"atoms": 180, "thickness_A": 22.4, "surface_cell": {"a": 10.3, "b": 10.85, "gamma": 111.0}}}, "ground_state": {"method": "r²SCAN+U", "program": "dft", "energy_above_hull_meV_per_atom": 0, "magnetic_order": "antiferromagnetic"}, "notes_on_the_results": {"notes": ["The lowest of the face's empty states lies only 0.80 eV under the vacuum level, and so may reach well outside the face."]}, "run_times": {"this_property": ["The learned potential PET-OMat, first guess at the structure, which DFT may not use (36 atoms): 10 s on 4 vCPUs (AMD EPYC).", "The learned potential PET-OMat, screening and relaxations of candidate slabs, 4 runs: from 1.9 min (at most 96 atoms, 1 face) to 20 min (at most 200 atoms, 8 faces) on 16 vCPUs (AMD EPYC), summing to 34 min.", "r²SCAN+U relaxation in a fixed cell, 6 runs (spin-polarised, cell with vacuum): from 51 s (72 atoms, 4 k-points, 7 steps) to 4.8 min (180 atoms, 4 k-points, 8 steps) on 16 vCPUs (AMD EPYC), summing to 12 min.", "r²SCAN+U single point, 12 runs (spin-polarised): from 18 s (36 atoms, 24 k-points) to 2.9 min (180 atoms, 4 k-points, cell with vacuum) on 16 vCPUs (AMD EPYC), summing to 13 min.", "r²SCAN+U single point with band energies, 5 runs (spin-polarised): from 11 s (36 atoms, 12 k-points, bands at 1 k-point) to 7.1 min (180 atoms, 4 k-points, bands at 14 k-points, cell with vacuum) on 16 vCPUs (AMD EPYC), summing to 15 min.", "HSE06 single point with band energies (36 atoms, 12 k-points, bands at 1 k-point, spin-polarised): 29 s on 16 vCPUs (AMD EPYC).", "HSE06 single point, 3 runs (4 k-points, spin-polarised, cell with vacuum): from 2.5 min (72 atoms) to 8.5 min (108 atoms) on 16 vCPUs (AMD EPYC), summing to 14 min.", "Together these used 24 vCPU-hours.", "These runs were for 3 cuts of its faces together."]}}